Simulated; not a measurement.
{"formula": "Mg2GaO2(BO3)", "space_group": "Pbam", "property": "spin–orbit splittings at the band edges", "method": {"name": "r²SCAN with spin–orbit coupling", "program": "dft", "known_error": "In our tests on 11 semiconductors with no atom heavier than tellurium, r²SCAN's split-off energies were typically 5% under the measured ones (in Carrier and Wei, arXiv:cond-mat/0403409), while its gaps are usually too narrow, and its spin splittings have had only one test against measurement (Sakano et al., arXiv:1205.3005)."}, "notes": ["The bands, and so the gap, were made self-consistent with spin–orbit coupling, with no atom moved.", "The crystal has an inversion, which with time reversal keeps every level twofold, so no band's spins are split.", "Coordinates of k are in the reciprocal axes of the conventional cell.", "The remaining notes are on the crystal's structure and ground state.", "The gap in r²SCAN is typically 20 to 30% too narrow, by our tests."], "values": {"r²SCAN_gap_without_the_coupling_eV": 5.06, "r²SCAN_gap_with_the_coupling_eV": 5.06, "valence_top_at": "zone-boundary point k = (0, 0, 0.5)", "conduction_bottom_at": "Γ", "valence_spin_splitting_meV": 0, "valence_spin_splitting_coefficient_α_eV_Å": 0, "conduction_spin_splitting_meV": 0, "conduction_spin_splitting_coefficient_α_eV_Å": 0}, "structure": {"cell": {"a": 9.226, "b": 12.252, "c": 2.969}, "sites": [["Mg", "2a", 0, 0, 0], ["Mg", "2d", 0, 0.5, 0.5], ["Mg", "4g", 0.0012, 0.2812, 0], ["Ga", "4h", 0.2392, 0.1159, 0.5], ["B", "4h", 0.2278, 0.8601, 0.5], ["O", "4g", 0.1104, 0.1431, 0], ["O", "4g", 0.1199, 0.577, 0], ["O", "4h", 0.1238, 0.358, 0.5], ["O", "4h", 0.1502, 0.9568, 0.5], ["O", "4h", 0.1515, 0.7622, 0.5]], "relaxed_in": "r²SCAN", "starting_structure": "a guess, made by putting other elements into another crystal's structure, and relaxing or resizing it with learned potentials"}, "ground_state": {"method": "r²SCAN", "program": "dft", "energy_above_hull_meV_per_atom": 0, "magnetic_order": "none"}, "notes_on_the_results": {"notes": ["Without the coupling, neither edge is a threefold level that lies clear of the other bands, so no split-off energy is given."]}, "run_times": {"this_property": ["r²SCAN+SOC single point with band energies (36 atoms, 28 k-points, with a search for the band edges over many further k-points): 34 s on 16 vCPUs (AMD EPYC)."]}}